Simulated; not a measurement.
{"formula": "Ca2Au7Zn2", "space_group": "C2/m", "property": "orbital make-up of the electronic states", "method": {"name": "r²SCAN, with Löwdin's projections of the states", "program": "our DFT code", "known_error": "In our tests on 61 crystals, our DFT code and VASP agreed within 0.05 eV on a centre and 1 point on a share nine times in ten, but another choice of orbitals often changes a share by 10 to 60% of itself, and typically moves a centre by 0.1 eV, or by 0.3 for an early metal's d and 0.7 for a metal's p."}, "notes": ["Our DFT code projects the states on free atoms' orbitals, made orthogonal by Löwdin's method, and our own script averages over energy, so counts and shares are approximate.", "A shell's centre is the mean energy of the middle 80% of its filled states, over all its element's atoms, and its marks are the means around their 10% and 90% points. Its count includes its share of the bonds, so a formally empty shell has one too.", "In our tests against measurement (in arXiv:1505.05245 and arXiv:2007.11150), r²SCAN put the d states of Zn and Cd 1.6 to 3.2 eV too high.", "Energies are from the Fermi level, and states are counted down to −12 eV, or −17 for Zn 3d. A shell may have gaps between its marks, so its centre is a mean and needn't be a level. Weight in a distant band can pull a mark far out, and the centre too.", "Densities of states are of both spins, and are converged to about 5%, except beside narrow peaks and in dips. Those at the Fermi level are averaged over about 0.1 eV, so beside a steep edge they take in its tail.", "The empty d shell of Ca is projected on for the shares, and not for the counts.", "The d shell of Ca is wide enough to take in part of the neighbours' states, so its weight at the Fermi level can be too high.", "These states are calculated without spin–orbit coupling, which would split Au 5d."], "caution": "Some of these results are doubtful; see the notes after them.", "structure": {"cell": {"a": 10.262, "b": 9.1, "c": 5.391, "beta": 116.41}, "sites": [["Ca", "4g", 0, 0.2465, 0], ["Au", "2c", 0, 0, 0.5], ["Au", "4i", 0.2736, 0, 0.0148], ["Au", "8j", 0.163, 0.2544, 0.6453], ["Zn", "4i", 0.2687, 0, 0.5119]], "relaxed_in": "r²SCAN", "starting_structure": "a calculated one from the Alexandria database"}, "values": {"filled_shells": {"Au 5d": {"electrons_per_atom": 9.8, "centre_eV": -4.64, "lower_mark_eV": -6.3, "upper_mark_eV": -3.1}, "Zn 3d": {"electrons_per_atom": 10.0, "centre_eV": -7.58, "lower_mark_eV": -7.9, "upper_mark_eV": -6.5}}, "states_at_the_fermi_level_per_eV_per_atom": 0.34, "mean_states_per_eV_per_atom_in_ranges_from_the_fermi_level": {"−1.5 to 0 eV": 0.29, "−0.3 to 0 eV": 0.33, "0 to 0.3 eV": 0.32, "0 to 1.5 eV": 0.38}, "shares_at_the_fermi_level_percent": {"Ca 3d": 19, "Au 5d": 12, "the rest": 68}, "states_at_the_fermi_level_per_eV_per_atom_of_its_element": {"Ca 3d": 0.36, "Au 5d": 0.066, "Zn 3d": 0.008}}, "ground_state": {"method": "r²SCAN", "program": "our DFT code", "energy_above_hull_meV_per_atom": 61, "magnetic_order": "none"}, "notes_on_the_results": {"notes": ["Within 1.5 eV of the Fermi level the density of states, per eV and atom and averaged over about 0.1 eV, is highest (0.43) at +1.05 eV. Within 1.5 eV of the Fermi level it is lowest (0.25) at −0.70 eV.", "The rest of the states lies in shells that aren't named, such as most elements' outer s, or in no orbital, as between the atoms. At the Fermi level it is so large that the named shells are a poor description. Most metals' empty p shells aren't projected on, so their neighbours' counts and shares take in part of that weight."]}, "run_times": {"this_property": ["Our DFT code, r²SCAN single point with density of states, 2 runs (11 atoms, 288 k-points, 1,400-point k-mesh for the density of states): 39 to 90 s each on 16 vCPUs.", "Of these, the runs added for the analysis of the shells (methods run: r²SCAN) used 24 vCPU-minutes.", "Of these, the runs added for the analysis of the Fermi level (methods run: r²SCAN) used 10 vCPU-minutes.", "A calculation may also rest on runs that weren't added for it."]}}